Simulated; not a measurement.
{"formula": "La6GaAl", "space_group": "I4/mmm", "property": "magnetic ground state among collinear orders", "method": {"name": "r²SCAN", "program": "dft", "known_error": "On metals with no moment on V to Ni or in an f shell in our tests, it told rightly whether a magnet has a net moment or is an antiferromagnet in 4 of 7, gave moments to 7 of 18 that have no magnetic order, and made weak magnets' moments several times too large. Its competing phases and elements may have used any of our builds. Put on one zero, their energies agreed within 0.13 meV per atom in nine of ten, but about one magnetic run in fifty ended in another state."}, "notes": ["The moments are spins alone, and a site's is that within a sphere whose radius is about 0.4 of its atom's shortest bond.", "A label such as La2 counts that element's sites, in the structure's order."], "caution": "Some of these results are doubtful; see the notes after them.", "values": {"magnetic_order": "antiferromagnetic", "kind_of_order_is_decided_in_this_method": true, "net_moment_μB_per_formula_unit": 0.0, "site_moments_μB": {"La2": [0.31, -0.31], "Ga": [0.08, -0.08], "Al": [0.07, -0.07]}, "list_of_orders": [{"order": "the ground state's order (spins opposed in none of the La2–La2 pairs at 3.49 Å and all at 5.16 Å)", "energy_meV_per_magnetic_atom": -82}, {"order": "spins opposed in all of the La2–La2 pairs at 3.49 Å and all at 5.16 Å", "energy_meV_per_magnetic_atom": -64}, {"order": "parallel spins (0.3 μB on only 1/3 of the La)", "energy_meV_per_magnetic_atom": 0}, {"order": "another order (0.5 μB on only 1/3 of the La)", "energy_meV_per_magnetic_atom": 6.4}]}, "structure": {"cell": {"a": 5.527, "c": 17.301}, "sites": [["La", "4e", 0, 0, 0.2509], ["La", "8g", 0, 0.5, 0.1009], ["Ga", "2a", 0, 0, 0], ["Al", "2b", 0, 0, 0.5]], "relaxed_in": "r²SCAN", "starting_structure": "a calculated one from the Alexandria database"}, "ground_state": {"method": "r²SCAN", "program": "dft", "energy_above_hull_meV_per_atom": 56}, "notes_on_the_results": {"notes": ["By their coarse meshes of k-points, the list's energies can be several meV off.", "Spins are parallel out to 3.91 Å, and opposed in all of the La2–La2 pairs at 5.16 Å and in none at 5.24 Å. The spins form (001) layers 3.5 to 5.2 Å apart, two up and two down. Only some starts reach its moments, and DFT often gives such a metal moments that the real one lacks, so this one's may not be real.", "This is the lowest state found from 17 collinear starts. The list's distances and energies, per magnetic atom, are from rougher runs with fewer k-points, on one structure close to the final one. With the two compared states relaxed and with the full k-points, this state lies 78 meV per magnetic atom below the state without moments. The atoms that count as magnetic here are 2/3 of the La."]}}